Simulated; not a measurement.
{"formula": "LaCr3(BO3)4", "space_group": "R32", "property": "infrared spectrum", "method": {"name": "r²SCAN+U (U = 1 eV on Cr), from the harmonic vibrations at Γ and the Born charges, with those charges from Berry phases, and with the electronic permittivity in HSE06", "program": "dft", "known_error": "In our tests of r²SCAN on 200 measured infrared and Raman lines of 41 crystals, half of the frequencies were within 1.6% and nine in ten within 7%, soft ones worst, but no intensity was compared with a measurement; none of those tests was on a magnet."}, "notes": ["In our tests HSE06's electronic permittivity was 5% below the measured one in MnO, and 7 to 25% below PBEsol+U's in four oxides.", "By symmetry, the optical modes are 7A1, seen in Raman spectra alone; 12A2, seen in infrared spectra alone; and 19E, seen in both Raman and infrared spectra.", "Only a few kinds of bond are examined in naming a mode's motion, so it may also stretch others.", "The lines are at their harmonic, transverse frequencies. Stability away from Γ wasn't calculated. Intensities are areas, averaged over directions and for a mole of the formula as it's written. A relative one has the largest as 100, and is null where symmetry forbids the line. Brackets give the direction of the field that is absorbed. Only the main shares of the kinetic energy are given.", "The remaining notes are on the crystal's structure and ground state.", "In our tests on oxides, the gap in r²SCAN with a U missed measured ones by 0.5 eV on average, and was about as often too wide as too narrow.", "r²SCAN+U can choose the wrong magnetic order, or give one to a crystal that really has none."], "caution": "The crystal's structure or ground state is in some doubt; see the notes after the results.", "structure": {"cell": {"a": 9.561, "c": 7.587}, "sites": [["La", "3a", 0, 0, 0], ["Cr", "9d", 0.5567, 0, 0], ["B", "3b", 0, 0, 0.5], ["B", "9e", 0.4405, 0, 0.5], ["O", "9e", 0.586, 0, 0.5], ["O", "9e", 0.8552, 0, 0.5], ["O", "18f", 0.0308, 0.2197, 0.1887]], "relaxed_in": "r²SCAN+U (U = 1 eV on Cr)", "starting_structure": "a calculated one from the Alexandria database"}, "values": {"infrared_active_lines": 31, "strongest_line_cm-1": 1187, "its_intensity_km_per_mol": 7652, "total_intensity_km_per_mol": 21112, "highest_polar_longitudinal_frequency_cm-1": 1451, "lines": [{"frequency_cm-1": 41, "symmetry": "A2 (∥ c)", "relative_intensity": 1, "raman_active": false, "kinetic_energy": "La 48%, O 38%"}, {"frequency_cm-1": 93, "symmetry": "E (⊥ c)", "relative_intensity": 2, "raman_active": true, "kinetic_energy": "La 58%, O 25%"}, {"frequency_cm-1": 191, "symmetry": "E (⊥ c)", "relative_intensity": 0, "raman_active": true, "kinetic_energy": "O 59%, Cr 28%", "motion": "shifts BO₃ groups"}, {"frequency_cm-1": 202, "symmetry": "A2 (∥ c)", "relative_intensity": 0, "raman_active": false, "kinetic_energy": "O 69%, Cr 24%"}, {"frequency_cm-1": 205, "symmetry": "A1", "relative_intensity": null, "raman_active": true, "kinetic_energy": "O 50%, Cr 39%", "motion": "shifts BO₃ groups"}, {"frequency_cm-1": 208, "symmetry": "E (⊥ c)", "relative_intensity": 0, "raman_active": true, "kinetic_energy": "O 67%, Cr 24%"}, {"frequency_cm-1": 224, "symmetry": "A2 (∥ c)", "relative_intensity": 0, "raman_active": false, "kinetic_energy": "O 78%"}, {"frequency_cm-1": 251, "symmetry": "A2 (∥ c)", "relative_intensity": 3, "raman_active": false, "kinetic_energy": "O 56%, Cr 37%"}, {"frequency_cm-1": 254, "symmetry": "E (⊥ c)", "relative_intensity": 0, "raman_active": true, "kinetic_energy": "O 69%, Cr 24%", "motion": "turns BO₃ groups"}, {"frequency_cm-1": 282, "symmetry": "E (⊥ c)", "relative_intensity": 3, "raman_active": true, "kinetic_energy": "O 78%, Cr 17%"}, {"frequency_cm-1": 288, "symmetry": "A2 (∥ c)", "relative_intensity": 0, "raman_active": false, "kinetic_energy": "O 71%, Cr 18%"}, {"frequency_cm-1": 308, "symmetry": "E (⊥ c)", "relative_intensity": 0, "raman_active": true, "kinetic_energy": "O 56%, Cr 40%"}, {"frequency_cm-1": 322, "symmetry": "A1", "relative_intensity": null, "raman_active": true, "kinetic_energy": "O 67%, Cr 33%"}, {"frequency_cm-1": 331, "symmetry": "A2 (∥ c)", "relative_intensity": 4, "raman_active": false, "kinetic_energy": "O 71%", "motion": "shifts BO₃ groups"}, {"frequency_cm-1": 342, "symmetry": "E (⊥ c)", "relative_intensity": 2, "raman_active": true, "kinetic_energy": "O 80%", "motion": "shifts BO₃ groups"}, {"frequency_cm-1": 370, "symmetry": "E (⊥ c)", "relative_intensity": 2, "raman_active": true, "kinetic_energy": "O 87%", "motion": "turns BO₃ groups"}, {"frequency_cm-1": 393, "symmetry": "A2 (∥ c)", "relative_intensity": 2, "raman_active": false, "kinetic_energy": "O 61%, Cr 22%, B 16%", "motion": "stretches Cr–O"}, {"frequency_cm-1": 424, "symmetry": "A2 (∥ c)", "relative_intensity": 9, "raman_active": false, "kinetic_energy": "O 49%, Cr 35%, B 15%", "motion": "stretches Cr–O"}, {"frequency_cm-1": 424, "symmetry": "E (⊥ c)", "relative_intensity": 2, "raman_active": true, "kinetic_energy": "O 55%, Cr 34%", "motion": "stretches Cr–O"}, {"frequency_cm-1": 452, "symmetry": "E (⊥ c)", "relative_intensity": 26, "raman_active": true, "kinetic_energy": "O 59%, Cr 35%", "motion": "stretches Cr–O"}, {"frequency_cm-1": 475, "symmetry": "E (⊥ c)", "relative_intensity": 16, "raman_active": true, "kinetic_energy": "O 56%, Cr 38%", "motion": "stretches Cr–O"}, {"frequency_cm-1": 500, "symmetry": "A1", "relative_intensity": null, "raman_active": true, "kinetic_energy": "O 66%, Cr 26%", "motion": "stretches Cr–O"}, {"frequency_cm-1": 596, "symmetry": "E (⊥ c)", "relative_intensity": 0, "raman_active": true, "kinetic_energy": "O 88%", "motion": "bends BO₃ groups"}, {"frequency_cm-1": 637, "symmetry": "E (⊥ c)", "relative_intensity": 0, "raman_active": true, "kinetic_energy": "O 87%", "motion": "bends BO₃ groups"}, {"frequency_cm-1": 647, "symmetry": "A1", "relative_intensity": null, "raman_active": true, "kinetic_energy": "O 92%", "motion": "bends BO₃ groups"}, {"frequency_cm-1": 656, "symmetry": "A2 (∥ c)", "relative_intensity": 0, "raman_active": false, "kinetic_energy": "O 79%, B 19%", "motion": "bends BO₃ groups"}, {"frequency_cm-1": 677, "symmetry": "E (⊥ c)", "relative_intensity": 2, "raman_active": true, "kinetic_energy": "O 80%, B 19%", "motion": "bends BO₃ groups"}, {"frequency_cm-1": 684, "symmetry": "A2 (∥ c)", "relative_intensity": 16, "raman_active": false, "kinetic_energy": "B 64%, O 34%", "motion": "bends BO₃ groups"}, {"frequency_cm-1": 737, "symmetry": "E (⊥ c)", "relative_intensity": 2, "raman_active": true, "kinetic_energy": "B 59%, O 40%", "motion": "bends BO₃ groups"}, {"frequency_cm-1": 749, "symmetry": "A2 (∥ c)", "relative_intensity": 4, "raman_active": false, "kinetic_energy": "B 70%, O 30%", "motion": "bends BO₃ groups"}, {"frequency_cm-1": 958, "symmetry": "A1", "relative_intensity": null, "raman_active": true, "kinetic_energy": "O 99%", "motion": "stretches B–O symmetrically"}, {"frequency_cm-1": 987, "symmetry": "E (⊥ c)", "relative_intensity": 1, "raman_active": true, "kinetic_energy": "O 99%", "motion": "stretches B–O symmetrically"}, {"frequency_cm-1": 1005, "symmetry": "A1", "relative_intensity": null, "raman_active": true, "kinetic_energy": "O 100%", "motion": "stretches B–O symmetrically"}, {"frequency_cm-1": 1187, "symmetry": "E (⊥ c)", "relative_intensity": 100, "raman_active": true, "kinetic_energy": "B 74%, O 26%", "motion": "stretches B–O antisymmetrically"}, {"frequency_cm-1": 1207, "symmetry": "E (⊥ c)", "relative_intensity": 14, "raman_active": true, "kinetic_energy": "B 71%, O 28%", "motion": "stretches B–O antisymmetrically"}, {"frequency_cm-1": 1208, "symmetry": "A1", "relative_intensity": null, "raman_active": true, "kinetic_energy": "B 74%, O 26%", "motion": "stretches B–O antisymmetrically"}, {"frequency_cm-1": 1326, "symmetry": "A2 (∥ c)", "relative_intensity": 2, "raman_active": false, "kinetic_energy": "B 73%, O 27%", "motion": "stretches B–O antisymmetrically"}, {"frequency_cm-1": 1343, "symmetry": "E (⊥ c)", "relative_intensity": 61, "raman_active": true, "kinetic_energy": "B 73%, O 27%", "motion": "stretches B–O antisymmetrically"}]}, "ground_state": {"method": "r²SCAN+U", "program": "dft", "energy_above_hull_meV_per_atom": 8, "magnetic_order": "ferromagnetic", "kind_of_order_is_decided_in_this_method": false}, "notes_on_the_results": {"notes": ["The Born charges, as means over directions and each element's atoms, are 4.25 for La, 3.38 for Cr, 2.50 for B and −2.03 for O. A line's dipole needn't follow from the mean Born charges, since their principal values run from 0.68 to 3.57 for B and from −3.13 to −0.94 for O.", "The remaining notes are on the crystal's structure and ground state.", "The magnetic order is undecided, since the lowest states are too close to rank with confidence.", "The gap depends on the order: in r²SCAN+U and on the same k-points, another state, with a net moment of 3.0 μB per formula unit, has a gap that is 0.26 eV wider."]}, "run_times": {"this_property": ["r²SCAN+U finite-difference Γ-point phonons with their ground state (20 atoms, 54 k-points, spin-polarised): 2.6 min on 16 vCPUs (AMD EPYC).", "r²SCAN+U single point with Berry-phase polarisation, 9 runs (20 atoms, 4×4×4 k-mesh, spin-polarised): 18 to 35 s each on 4 vCPUs (AMD EPYC), summing to 4.8 min.", "r²SCAN+U single point with Berry-phase polarisation, 16 runs (20 atoms, 4×4×4 k-mesh, spin-polarised): 14 to 18 s each on 16 vCPUs (AMD EPYC), summing to 4.3 min.", "HSE06 single point (20 atoms, 3×3×3 k-mesh, spin-polarised): 33 s on 16 vCPUs (AMD EPYC).", "HSE06 DFPT permittivity and Born charges with their ground state (20 atoms, 3×3×3 k-mesh, further k-points of its own for the field's response, spin-polarised): 1.7 min on 32 vCPUs (AMD EPYC).", "Together these used 3.2 vCPU-hours."]}}